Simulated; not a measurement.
{"material": "ZrO2 with Ge on 6.25% of the cation sites and Ti on 6.25% of the cation sites, stress-free", "series": ["Fluorite oxides with 2 Ge on cation sites and 2 Ti on cation sites, in a cell of 32 formula units, stress-free: the host changes", "ZrO2 with 2 Ge on cation sites and 2 X on cation sites, in a cell of 32 formula units, stress-free: the element X changes", "ZrO2 with n Ge on cation sites and n Ti on cation sites, in a cell of 32 formula units, stress-free: the number n changes"], "method": "Plane-wave PAW DFT in our DFT code, with static nuclei, in a neutral periodic cell of 32 formula units, Zr28Ge2Ti2O64. Structures were searched with the learned potential PET-MAD, which also proposed the steps, and relaxed on r²SCAN+rVV10's forces at the k-point (¼, ¼, ¼). Values in r²SCAN, PBEsol and LDA are each relaxed again in that functional, on its own lattice, and HSE06's are single points on the r²SCAN+rVV10 structures. Energies, gaps and charges are taken on four k-points that include Γ, after a search for lower electronic states, which also tries spin in the main method, and in the others if the gap is narrow. A gap is between the last filled and the first empty level there, a defect's included. The smooth cutoff is centred at 570 eV, or 510 eV in HSE06. The cell's edges are free and its angles held. The polar phase's long axis is a, its polar and spacer layers alternate along b, and its polar axis is c. Space groups are those of the pure oxides. The starting state was tested for a plateau by relaxing its atoms further, towards 0.001 eV/Å, and then its cell if they moved, and any fall of over 0.5 meV per formula unit was kept. The reversed states and any minimum on a route weren't tested so. The cations are in one fixed quasi-random arrangement. Coordinations are Hoppe's effective ones, with their weighted bond lengths. The dopants' and vacancies' sites aren't searched again in the reversed state, so it can differ in energy. Uniform reversal is a climbing elastic band on which the rows of anions along c are held in step, as is the ions' net shift along a and b. The atoms are otherwise free. A barrier is its top over the starting state. That top wasn't tested for a second unstable direction, so a lower way may lie beside it. The polarisation is half the charge that a reversal moves along c, by Berry phases. Those phases, and the images' and the reversed state's energies, are at (¼, ¼, ¼). The steepest slope is the field along c at which the band's own path would run downhill throughout. Nothing is relaxed in a field, so it only estimates the intrinsic coercive field. Real films switch by nuclei and moving walls, at lower fields. The free path holds no atoms, and its barrier depends on the cell's size. It was searched with PET-MAD, on which its way between the saddles rests. The other methods have only the saddle that is highest in the main one.", "known_errors": ["The checks against measurements give mean differences, for r²SCAN+rVV10 unless another method is named. Our marks were set beforehand. A value's is in brackets, and changes between compositions or stresses have to be within 50% of their size, with 80% going the right way.", "The polarisation by the tetragonal route, against spontaneous ones inferred from Y-doped HfO2 films: 12% off on 3 values (mark 20%). This met our marks.", "That polarisation, against √3 times the remanent one of (111) HfO2 films with Ce, Y or Zr: 2.1 times as large on 5 values (mark 20%); the changes are 46% off; 2 of 2 go the right way. This missed our marks. A remanent value counts only the part of a film that is polar and switches.", "The steepest slope of a uniform reversal's energy against its polarisation, on the route where it's least, against the coercive fields along c of (111) HfO2 films with Ce, Y or Zr: 7.7 times as large on 5 values (mark 50%). This missed our marks. Films switch by nuclei and moving walls.", "Barriers have no measured values. Other dopants weren't checked, nor the effects of vacancies or strain.", "VASP's r²SCAN+rVV10 differs by 4% on 22 barriers (of 74 meV per formula unit on average).", "In undoped crystals, on 24 barriers (of 106 meV per formula unit on average), the differences from the RPA are 5% for r²SCAN+rVV10, 7% for r²SCAN, 5% for PBEsol, 9% for LDA and 12% for HSE06.", "The free path is searched twice, the second time harder, and the lower sound one is kept. ", "Our DFT code warns that the Berry phases' mesh is coarse, but 2×2×4 k-points changed 15 polarisations by 0.3% at most.", "Another quasi-random arrangement of the dopants changed 48 uniform barriers by 11% on average, and 37 meV per formula unit at most."], "doubts": ["Some of these results are doubtful; see the notes after them."], "starting_state": {"r²SCAN+rVV10": {"a_b_c_A": [5.315, 5.026, 5.065], "volume_per_cation_site_A3": 33.82, "by_element": {"Ge": {"coordination": 5.0, "bond_A": 1.877, "bader_charge_e": 2.53}, "Zr": {"coordination": 6.3, "bond_A": 2.127, "bader_charge_e": 2.69}, "Ti": {"coordination": 5.2, "bond_A": 1.951, "bader_charge_e": 2.36}, "O": {"coordination": 3.0, "bond_A": 2.091, "bader_charge_e": -1.33}}, "mean_anion_shifts_from_fluorite_A": {"tetragonal_along_a": 0.399, "polar_along_c": 0.164, "antipolar_along_c": 0.228}}, "gap_eV": {"r²SCAN+rVV10": 3.55, "HSE06": 4.83}}, "uniform_reversal": {"by the tetragonal structure": {"motion": "The threefold oxygens go back through their fluorite sites, and the same layers end polar.", "barrier_meV_per_formula_unit": {"r²SCAN+rVV10": 20.9, "r²SCAN": 20.2, "PBEsol": 21.7, "LDA": 23.5, "HSE06": 24.6}, "polarisation_uC_per_cm2": {"r²SCAN+rVV10": 35.6, "r²SCAN": 31.7, "PBEsol": 42.7, "LDA": 47.0}, "steepest_slope_as_a_field_there_and_back_MV_per_cm": {"r²SCAN+rVV10": [10.8, 6.8], "r²SCAN": [10.3, 5.3], "PBEsol": [9.4, 5.7], "LDA": [11.0, 9.3]}, "reversed_state's_energy_meV_per_formula_unit": {"r²SCAN+rVV10": 11.6, "r²SCAN": 14.7, "PBEsol": 9.3, "LDA": 8.5}, "r²SCAN+rVV10": {"tetragonal_minimum": "yes", "note": "A structure on the way lies below both polar states, so they're only metastable against it.", "anions'_mean_travel_against_the_cations_A": 0.389, "effective_charge_of_an_anion_over_that_travel_e": -1.93, "images": {"charge_switched_uC_per_cm2": [0.0, 3.9, 6.6, 12.9, 17.9, 23.2, 29.4, 36.9, 44.0, 50.9, 56.9, 64.7, 71.2], "energy_meV_per_formula_unit": [0.0, 1.2, 1.7, -1.6, -7.9, -15.0, -18.3, -10.7, 5.0, 17.3, 21.2, 16.2, 11.6], "largest_force_left_eV_per_A": 0.03}}, "top": {"r²SCAN+rVV10": {"a_b_c_A": [5.293, 5.043, 5.053], "volume_per_cation_site_A3": 33.72, "by_element": {"Ge": {"coordination": 4.4, "bond_A": 1.849, "bader_charge_e": 2.5}, "Zr": {"coordination": 6.2, "bond_A": 2.123, "bader_charge_e": 2.69}, "Ti": {"coordination": 4.9, "bond_A": 1.952, "bader_charge_e": 2.35}, "O": {"coordination": 2.9, "bond_A": 2.085, "bader_charge_e": -1.33}}, "mean_anion_shifts_from_fluorite_A": {"tetragonal_along_a": 0.376, "polar_along_c": -0.144, "antipolar_along_c": -0.162}}, "gap_eV": {"r²SCAN+rVV10": 3.5, "HSE06": 4.77}}}, "with the layers changing roles": {"motion": "The spacer layers turn polar as the polar ones turn into spacers. Halfway is the Pbcn structure, or the tetragonal one where the antipolar shift vanishes.", "barrier_meV_per_formula_unit": {"r²SCAN+rVV10": 3.0, "PBEsol": 11.5, "HSE06": 5.6}, "polarisation_uC_per_cm2": {"r²SCAN+rVV10": 32.9, "PBEsol": 40.5, "LDA": 44.2}, "steepest_slope_as_a_field_there_and_back_MV_per_cm": {"r²SCAN+rVV10": [2.6, 3.2], "PBEsol": [4.1, 4.5]}, "reversed_state's_energy_meV_per_formula_unit": {"r²SCAN+rVV10": -2.6, "PBEsol": -2.2, "LDA": -0.2}, "no_field": "In LDA the band takes another way, or is too irregular for one.", "antipolar_shift_near_halfway_A": {"r²SCAN+rVV10": 0.06, "PBEsol": 0.06, "LDA": 0.04}, "r²SCAN+rVV10": {"note": "A structure on the way lies below both polar states, so they're only metastable against it.", "anions'_mean_travel_against_the_cations_A": 0.357, "effective_charge_of_an_anion_over_that_travel_e": -1.95, "images": {"charge_switched_uC_per_cm2": [0.0, 3.6, 7.3, 10.2, 15.6, 20.5, 25.7, 33.4, 40.1, 45.6, 50.2, 54.8, 58.1, 62.0, 65.8], "energy_meV_per_formula_unit": [0.0, 1.0, 2.7, 3.0, 1.6, -1.2, -4.5, -6.2, -4.3, -1.3, 0.7, 1.0, 0.3, -1.6, -2.6], "largest_force_left_eV_per_A": 0.06}}, "top": {"r²SCAN+rVV10": {"a_b_c_A": [5.292, 5.038, 5.06], "volume_per_cation_site_A3": 33.73, "by_element": {"Ge": {"coordination": 4.7, "bond_A": 1.855, "bader_charge_e": 2.52}, "Zr": {"coordination": 6.2, "bond_A": 2.124, "bader_charge_e": 2.69}, "Ti": {"coordination": 5.2, "bond_A": 1.951, "bader_charge_e": 2.36}, "O": {"coordination": 2.9, "bond_A": 2.085, "bader_charge_e": -1.33}}, "mean_anion_shifts_from_fluorite_A": {"tetragonal_along_a": 0.372, "polar_along_c": 0.104, "antipolar_along_c": 0.154}}, "gap_eV": {"r²SCAN+rVV10": 3.55, "HSE06": 4.85}}}, "across the cation planes": {"motion": "The threefold oxygens go on through a plane of cations, by the Pbcm structure. That moves charge the opposite way to the other two routes.", "barrier_meV_per_formula_unit": {"r²SCAN+rVV10": 131.6, "PBEsol": 128.8, "LDA": 119.8, "HSE06": 176.5}, "polarisation_uC_per_cm2": {"r²SCAN+rVV10": 87.4, "PBEsol": 81.1, "LDA": 78.8}, "steepest_slope_as_a_field_there_and_back_MV_per_cm": {"r²SCAN+rVV10": [12.8, 13.0], "PBEsol": [15.1, 13.5], "LDA": [15.4, 13.8]}, "reversed_state's_energy_meV_per_formula_unit": {"r²SCAN+rVV10": 0.5, "PBEsol": 0.1, "LDA": 1.0}, "r²SCAN+rVV10": {"anions'_mean_travel_against_the_cations_A": 0.909, "effective_charge_of_an_anion_over_that_travel_e": -2.03, "images": {"charge_switched_uC_per_cm2": [0.0, 9.9, 20.3, 29.9, 42.6, 57.3, 72.8, 88.3, 109.0, 126.2, 140.4, 153.5, 164.9, 174.8], "energy_meV_per_formula_unit": [0.0, 5.7, 21.3, 41.3, 73.8, 103.0, 121.9, 131.8, 119.4, 97.5, 64.9, 30.7, 6.6, 0.5], "largest_force_left_eV_per_A": 0.04}}, "top": {"r²SCAN+rVV10": {"a_b_c_A": [5.245, 4.946, 4.997], "volume_per_cation_site_A3": 32.41, "by_element": {"Ge": {"coordination": 5.6, "bond_A": 1.941, "bader_charge_e": 2.49}, "Zr": {"coordination": 6.3, "bond_A": 2.133, "bader_charge_e": 2.67}, "Ti": {"coordination": 5.5, "bond_A": 1.972, "bader_charge_e": 2.33}, "O": {"coordination": 3.0, "bond_A": 2.091, "bader_charge_e": -1.32}}, "mean_anion_shifts_from_fluorite_A": {"tetragonal_along_a": 0.366, "polar_along_c": 0.615, "antipolar_along_c": 0.615}}, "gap_eV": {"r²SCAN+rVV10": 3.52, "HSE06": 4.75}}}}, "easiest_uniform_route": {"r²SCAN+rVV10": "with the layers changing roles", "PBEsol": "with the layers changing roles", "HSE06": "with the layers changing roles"}, "lowest_free_path_found": {"search": "PET-MAD relaxed 14 paths, towards 3 reversed states. The one that was kept, by its r²SCAN+rVV10 top, began as the route with the layers changing roles, taken as a moving front. It has 2 high summits in PET-MAD, of which r²SCAN+rVV10 refined 1.", "barrier_meV_per_formula_unit": {"r²SCAN+rVV10": 0.6, "r²SCAN": 0.4, "PBEsol": 2.8, "LDA": 5.0, "HSE06": 0.2}, "PET-MAD": {"deepest_well_on_the_way_under_both_polar_states_meV_per_formula_unit": 12}, "r²SCAN+rVV10": {"barrier_eV_per_cell": 0.02, "barrier_over_the_lowest_uniform_one": 0.2, "rows_of_oxygen_at_the_top": {"under a fifth of the way": 13, "on their way": 3, "over four fifths of the way": 0}}, "top": {"r²SCAN+rVV10": {"a_b_c_A": [5.312, 5.029, 5.066], "volume_per_cation_site_A3": 33.84, "by_element": {"Ge": {"coordination": 4.7, "bond_A": 1.853, "bader_charge_e": 2.52}, "Zr": {"coordination": 6.2, "bond_A": 2.126, "bader_charge_e": 2.69}, "Ti": {"coordination": 5.3, "bond_A": 1.951, "bader_charge_e": 2.36}, "O": {"coordination": 3.0, "bond_A": 2.087, "bader_charge_e": -1.33}}, "mean_anion_shifts_from_fluorite_A": {"tetragonal_along_a": 0.392, "polar_along_c": 0.14, "antipolar_along_c": 0.2}}, "gap_eV": {"r²SCAN+rVV10": 3.59, "HSE06": 4.88}}}, "changes": {"from": "ZrO2, stress-free", "the barrier to uniform reversal by the tetragonal structure, in meV per formula unit": {"r²SCAN+rVV10": -21.3, "r²SCAN": -20.6, "PBEsol": -19.8, "LDA": -15.5, "HSE06": -16.5, "methods_agree_on_the_sign": "yes"}, "the barrier to uniform reversal with the layers changing roles, in meV per formula unit": "Not compared, as the two cases' bands pass by different structures halfway.", "the barrier to uniform reversal across the cation planes, in meV per formula unit": {"r²SCAN+rVV10": 2.5, "PBEsol": -6.0, "LDA": -10.9, "HSE06": 12.7, "methods_agree_on_the_sign": "no among these, but there is no value in r²SCAN"}, "the barrier on the lowest free path found, in meV per formula unit": {"r²SCAN+rVV10": -41.6, "r²SCAN": -40.4, "PBEsol": -38.8, "LDA": -33.3, "HSE06": -40.7, "methods_agree_on_the_sign": "yes", "note": "The two paths lead to different reversed states, by different routes, which the methods can rank differently. The two paths differ in kind, as only one has its rows in step at its top."}, "the polarisation that reverses by the tetragonal structure, in μC/cm²": {"r²SCAN+rVV10": -18.1, "r²SCAN": -20.0, "PBEsol": -11.8, "LDA": -9.4, "methods_agree_on_the_sign": "yes"}, "the polarisation that reverses across the cation planes, in μC/cm²": {"r²SCAN+rVV10": 20.9, "PBEsol": 14.9, "LDA": 12.7, "methods_agree_on_the_sign": "yes among these, but there is no value in r²SCAN"}}, "r²SCAN+rVV10_structure_at_the_top_with_the_layers_changing_roles": {"cell_A": [[10.584, 0.0, 0.0], [0.0, 10.075, 0.0], [0.0, 0.0, 10.121]], "fractional_positions": {"Ge": "0.0182 0.9932 0.0055; 0.5224 0.5067 0.5192", "Zr": "0.0171 0.0067 0.4968; 0.9908 0.2331 0.2373; 0.9856 0.2391 0.7537; 0.0071 0.4977 0.0054; 0.0034 0.4971 0.5034; 0.9905 0.7459 0.2507; 0.9979 0.7522 0.7617; 0.2497 0.0132 0.2538; 0.2388 0.0016 0.7582; 0.2684 0.2628 0.0237; 0.2599 0.2519 0.5068; 0.2343 0.4970 0.7552; 0.2620 0.7404 0.0020; 0.2549 0.7381 0.4946; 0.4989 0.0068 0.0123; 0.5060 0.9984 0.5059; 0.5061 0.2675 0.2723; 0.4863 0.2479 0.7531; 0.5151 0.5188 0.9865; 0.4894 0.7374 0.2553; 0.7339 0.9953 0.2509; 0.7346 0.0035 0.7571; 0.7481 0.2497 0.9975; 0.7646 0.2344 0.4957; 0.7416 0.4997 0.2456; 0.7501 0.5066 0.7468; 0.7577 0.7545 0.0011; 0.7683 0.7468 0.5093", "Ti": "0.2262 0.5049 0.2601; 0.4715 0.7537 0.7484", "O": "0.1522 0.1370 0.1271; 0.1117 0.1412 0.3754; 0.1466 0.1349 0.6308; 0.0769 0.1047 0.8781; 0.0904 0.3895 0.1574; 0.1771 0.4055 0.4093; 0.0822 0.3872 0.6534; 0.1589 0.3779 0.9041; 0.1503 0.6337 0.1355; 0.0939 0.6339 0.3823; 0.1499 0.6324 0.6317; 0.1045 0.6255 0.8831; 0.0776 0.9002 0.1478; 0.1682 0.8933 0.3988; 0.0826 0.8938 0.6534; 0.1620 0.8787 0.9021; 0.4039 0.1362 0.1412; 0.3606 0.1246 0.3878; 0.3945 0.1044 0.6401; 0.3383 0.1188 0.8933; 0.3348 0.3813 0.1791; 0.4336 0.3740 0.4317; 0.3278 0.3481 0.6675; 0.4133 0.3656 0.9090; 0.4065 0.6340 0.1069; 0.3313 0.6259 0.3459; 0.4088 0.6118 0.6058; 0.3542 0.6201 0.8628; 0.3357 0.8767 0.1383; 0.4114 0.8577 0.4020; 0.3280 0.8450 0.6570; 0.4180 0.8610 0.8901; 0.6513 0.1325 0.1308; 0.6062 0.1195 0.3802; 0.6418 0.1284 0.6281; 0.5883 0.1401 0.8853; 0.5878 0.3910 0.1376; 0.6732 0.3604 0.3754; 0.5804 0.3917 0.6459; 0.6633 0.4000 0.8938; 0.6489 0.6349 0.1228; 0.5808 0.5967 0.3710; 0.6573 0.6117 0.6029; 0.6002 0.6519 0.8561; 0.5784 0.8906 0.1587; 0.6609 0.8756 0.4053; 0.5759 0.8736 0.6615; 0.6680 0.9093 0.9205; 0.9068 0.1003 0.0999; 0.8607 0.1075 0.3639; 0.8958 0.1114 0.6187; 0.8304 0.1424 0.8549; 0.8414 0.3517 0.1466; 0.9254 0.3472 0.3984; 0.8347 0.3599 0.6405; 0.9091 0.3711 0.8924; 0.8981 0.6090 0.1316; 0.8461 0.6090 0.3810; 0.9046 0.6186 0.6340; 0.8537 0.6288 0.8787; 0.8279 0.8443 0.1669; 0.9209 0.8535 0.4115; 0.8302 0.8527 0.6690; 0.9195 0.8765 0.9164"}}, "notes_on_the_results": {"doubts": ["The cell that is listed as the polar phase is strongly distorted, and lies 34% of the way to the tetragonal phase. The other energies count from it.", "In r²SCAN, the reversed state of the route with the layers changing roles relaxed to a structure nearer to the tetragonal phase. It ended 0.24 Å rms from the pure tetragonal phase, with 0 atoms over 0.7 Å from its sites, and 17% of the way to the Pbcn phase.", "In LDA the band with the layers changing roles settled on another way than in r²SCAN+rVV10, so its top (12.5 meV per formula unit) isn't counted as this route's barrier.", "In r²SCAN, the reversed state of the route across the cation planes relaxed to a structure nearer to the tetragonal phase. It ended 0.27 Å rms from the pure tetragonal phase, with 0 atoms over 0.7 Å from its sites, and 18% of the way to the Pbcn phase.", "In PET-MAD the free path passes through a structure 12 meV per formula unit below both polar states. The barrier that is given counts from the start, and the climb out of that structure is larger."]}, "run_times": ["tighter r²SCAN+rVV10 relaxations of the phases in our DFT code, 12 runs (96 atoms): 52 to 84 s each on 8 vCPUs (AMD EPYC 9755, Intel Xeon 6975P-C).", "one route's r²SCAN+rVV10 relaxations and elastic bands in our DFT code, with starts and steps from PET-MAD, 3 runs (96 atoms): 869 to 1,367 s each on 8 vCPUs (AMD EPYC 9755).", "a search for paths with PET-MAD, and its r²SCAN+rVV10 saddles in our DFT code, 2 runs (96 atoms): 806 to 1,478 s each on 16 vCPUs (AMD EPYC 9755).", "r²SCAN+rVV10 single points in our DFT code, with a search for lower electronic states and Bader charges (96 atoms): 1,395 s on 8 vCPUs (AMD EPYC 9755).", "the phases, bands and saddle relaxed again in r²SCAN, in our DFT code, with steps from PET-MAD (96 atoms): 1,395 s on 8 vCPUs (AMD EPYC 9755).", "tighter r²SCAN relaxations of the phases in our DFT code (96 atoms): 201 s on 8 vCPUs (AMD EPYC 9755).", "r²SCAN single points in our DFT code, with a search for lower electronic states (96 atoms): 478 s on 8 vCPUs (AMD EPYC 9755).", "the phases, bands and saddle relaxed again in PBEsol, in our DFT code, with steps from PET-MAD (96 atoms): 1,734 s on 8 vCPUs (AMD EPYC 9755).", "tighter PBEsol relaxations of the phases in our DFT code (96 atoms): 140 s on 8 vCPUs (AMD EPYC 9755).", "PBEsol single points in our DFT code, with a search for lower electronic states (96 atoms): 183 s on 8 vCPUs (AMD EPYC 9755).", "the phases, bands and saddle relaxed again in LDA, in our DFT code, with steps from PET-MAD (96 atoms): 1,734 s on 8 vCPUs (AMD EPYC 9755).", "tighter LDA relaxations of the phases in our DFT code (96 atoms): 155 s on 8 vCPUs (AMD EPYC 9755).", "LDA single points in our DFT code, with a search for lower electronic states (96 atoms): 183 s on 8 vCPUs (AMD EPYC 9755).", "HSE06 single points in our DFT code, with a search for lower electronic states (96 atoms): 53 s on one H100.", "r²SCAN+rVV10 single points in our DFT code, with a search for lower electronic states and Berry phases (96 atoms): 2,518 s on 8 vCPUs (AMD EPYC 9755).", "r²SCAN single points in our DFT code, with a search for lower electronic states and Berry phases (96 atoms): 623 s on 8 vCPUs (AMD EPYC 9755).", "PBEsol single points in our DFT code, with a search for lower electronic states and Berry phases (96 atoms): 512 s on 8 vCPUs (AMD EPYC 9755).", "LDA single points in our DFT code, with a search for lower electronic states and Berry phases (96 atoms): 445 s on 8 vCPUs (AMD EPYC 9755).", "r²SCAN+rVV10 single points in our DFT code, with a search for lower electronic states, 2 runs (96 atoms): 195 to 212 s each on 8 vCPUs (AMD EPYC 9755)."]}